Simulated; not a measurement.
{"material": "amorphous SiO₂/largely crystalline HfO₂ with an oxide layer of 50% Ga and 50% Tc", "family": "dipole layers between amorphous silica and largely crystalline hafnia", "design": {"dopant": "Ga", "codopant": "Tc", "share": 50}, "added_cations_1e14_per_cm2": {"Ga": 3.63, "Tc": 3.63}, "method": "Learned potentials made this structure. NEP89 quenched the two films, and PET-MAD relaxed them, and then, with every mass set to 25 u, melted the middle of the stack at 5000 K, held it at 3200 K for 4.5 ps, cooled it to 1400 K in 9 ps and then to 100 K, and relaxed it. r²SCAN at 500 eV (PAW, Γ point, dipole correction) then relaxed it for up to 12 steps, towards 0.12 eV/Å. Atoms tagged 0 stayed where the potentials put them, and those tagged 2 moved as one body. The undoped stacks' and crystalline oxides' values were calculated beforehand in the DFT code, with the same PAW files. A threshold shift is the vacuum step of a blank, which is the same stack with a layer of HfO₂, less this stack's. In trials with Tc alone, no chain of bonds joined the silica to the hafnia in 8 of 11 cells. The shift of such a cell is that of two separate faces with the oxide between them, and not of a bonded gate stack.", "check_against_measurements": "This method missed its check: for six elements, differences between mean shifts were 0.32 V off, where 0.25 was allowed and predicting no change gives 0.44. That supports a large change's direction, and not its size. The other quantities are unchecked. No measured shift was compared for Ga. No measured shift was compared for Tc.", "limits": "There is no silicon channel, gate metal or fixed charge, and the layer was put at the interface by hand. The potentials have no explicit long-range electrostatics. PET-MAD's energies favour large dipoles more than r²SCAN's do, so it probably exaggerates differences between layers. The slab's free faces can set its gap. The melt's height is fixed by an assumed volume for each oxide, which the added thickness mostly repeats.", "note": "This is one small glass. Its step scatters from glass to glass by 0.6 to 1.2 V, depending on the layer, so only the mean of many is a prediction. A state's shares are as the DFT code divides it among the atoms, and another division would give other shares.", "zero_of_the_shifts": "The blank only adds HfO₂ to HfO₂, which should shift nothing, yet its vacuum step lies 0.26 ± 0.05 V from that of the stack with no layer, for an unknown cause. So the zero of these shifts is unsure by about that much, and those from the blank were mostly more negative than the measured ones. This layer's mean shift is negative from the blank and positive from the stack with no layer, so the calculation doesn't show which way it moves a threshold.", "threshold_shift_of_all_cells_V": {"mean": -0.066, "standard_error": 0.079, "cells": 108, "mean_from_the_stack_with_no_layer": 0.228}, "r2SCAN": {"vacuum_step_hafnia_less_silica_eV": -0.939, "slab_gap_eV": 0.452, "highest_filled_state_shares": {"O": 0.95, "Si": 0.0, "Hf": 0.04, "Ga": 0.01, "Tc": 0.0}, "lowest_empty_state_shares": {"O": 0.5, "Si": 0.01, "Hf": 0.0, "Ga": 0.01, "Tc": 0.49}, "threshold_shift_V": -0.679, "largest_force_left_eV_per_angstrom": 0.119, "dopants": {"Ga": {"effective_coordination_number": 3.69, "oxygen_bond_angstrom": 1.831, "share_of_its_oxygens_on_Si": 0.25, "share_of_its_oxygens_on_Hf": 0.5}, "Tc": {"effective_coordination_number": 3.93, "oxygen_bond_angstrom": 1.728, "share_of_its_oxygens_on_Si": 0.06, "share_of_its_oxygens_on_Hf": 0.35}}, "Si_O_Si_bridges": 44, "oxygens_on_one_Si": 8, "O_O_bonds": 0}, "structure_from_the_learned_potentials": {"cell_angstrom": [10.5, 10.5, 31.0], "elements": "O O O O Si O Si O O O O O Si O O Si Si Si O Si Si O O O Si O Si O O Si O O O Si O O O O O Si Si O O Si O O O O O Si Si O O O O O O Si Si O Si O O O Si Si O O Si O O Si O O Hf Hf O O O O O O O O O Hf Hf O Hf O Hf Hf Hf Hf O O Hf O Hf O O O O O O O O Hf Hf O Hf Hf Hf O O O Hf O O O O O O Hf O Hf O O O O O O Hf Hf O O O Hf O O O O Hf Hf O O Ga Tc O O O O Tc O O O O O O O O O Ga O O O Ga O Ga Tc O Tc", "tags": "1011000011011110101110010000111011011111000100010111010000001110010100101121121211222112121112222122121112122222112222212112111112122121111222121111111111111111111111111111", "positions_angstrom": [[6.848, 1.08, 14.637], [8.443, 6.073, 8.024], [2.884, 5.854, 10.598], [5.886, 0.234, 12.298], [9.724, 2.888, 8.506], [2.887, 0.908, 8.21], [4.263, 3.494, 7.178], [10.034, 6.24, 6.014], [0.964, 9.021, 10.28], [3.605, 8.397, 10.23], [4.219, 4.968, 6.511], [9.195, 6.495, 10.5], [3.395, 1.84, 9.433], [5.436, 6.399, 10.384], [6.797, 5.3, 12.441], [7.697, 0.242, 6.035], [2.23, 1.388, 11.98], [8.454, 5.959, 6.391], [8.437, 0.927, 12.369], [2.349, 6.022, 12.103], [4.156, 3.755, 12.744], [3.634, 6.554, 8.373], [2.22, 6.694, 6.208], [0.911, 5.404, 12.261], [1.938, 1.7, 7.124], [7.77, 4.581, 5.801], [6.352, 8.117, 6.295], [4.83, 7.526, 6.15], [7.338, 4.668, 9.921], [5.99, 0.652, 10.722], [8.66, 3.494, 12.107], [3.028, 2.708, 6.422], [8.925, 8.901, 9.251], [8.759, 5.392, 9.445], [8.655, 2.882, 7.318], [9.335, 2.016, 9.881], [6.631, 9.9, 9.945], [4.985, 3.936, 11.335], [2.16, 1.998, 10.476], [8.416, 2.147, 11.228], [7.491, 9.409, 8.678], [9.236, 10.458, 5.592], [0.541, 7.594, 8.109], [2.355, 8.876, 11.163], [6.641, 9.567, 5.563], [3.904, 3.24, 8.77], [10.012, 4.357, 9.14], [4.559, 1.019, 10.15], [6.643, 8.289, 7.878], [3.951, 6.832, 9.897], [6.14, 5.052, 10.982], [2.655, 10.293, 11.889], [7.672, 0.173, 7.669], [3.351, 5.149, 13.043], [0.144, 10.117, 7.876], [0.609, 8.67, 5.708], [5.844, 3.1, 7.007], [0.024, 8.908, 8.957], [0.727, 7.261, 6.509], [7.322, 1.73, 5.483], [8.073, 4.605, 13.198], [3.292, 2.373, 12.712], [2.254, 7.677, 12.288], [1.306, 0.767, 5.951], [0.179, 10.134, 6.246], [7.176, 0.355, 13.258], [0.671, 2.4, 7.924], [9.925, 8.254, 12.69], [3.73, 6.478, 6.775], [7.495, 7.1, 5.749], [6.907, 1.983, 10.636], [7.357, 3.101, 6.389], [5.09, 5.594, 21.933], [2.291, 8.855, 21.646], [7.442, 7.172, 25.089], [1.246, 3.494, 21.425], [8.208, 7.34, 20.054], [8.59, 1.923, 25.517], [2.214, 1.757, 21.074], [8.916, 3.674, 23.704], [9.271, 2.251, 17.967], [7.43, 9.125, 21.635], [3.34, 5.419, 25.514], [0.943, 3.67, 23.511], [0.904, 8.922, 25.469], [1.066, 0.053, 21.324], [9.096, 1.885, 19.902], [8.592, 8.921, 25.517], [6.161, 3.994, 21.288], [6.191, 3.675, 23.504], [3.714, 8.778, 20.251], [6.092, 0.236, 21.342], [1.647, 6.259, 18.183], [7.443, 3.673, 25.09], [3.346, 8.926, 25.513], [6.15, 8.924, 25.458], [4.782, 8.925, 23.984], [10.222, 1.86, 21.797], [10.034, 8.923, 23.995], [3.345, 1.923, 25.513], [10.002, 10.41, 19.965], [3.662, 3.673, 23.696], [2.306, 10.19, 19.489], [2.279, 5.155, 21.433], [10.31, 8.733, 21.859], [3.666, 7.173, 23.704], [8.008, 3.51, 20.402], [4.782, 1.925, 23.983], [7.446, 0.171, 25.09], [0.901, 1.924, 25.472], [10.033, 1.924, 23.996], [2.195, 3.671, 25.094], [6.31, 2.873, 15.314], [3.961, 0.768, 17.422], [8.915, 7.176, 23.699], [6.145, 5.424, 25.461], [2.195, 7.173, 25.094], [6.192, 7.171, 23.502], [0.944, 7.176, 23.51], [7.24, 8.157, 17.509], [3.665, 0.176, 23.697], [2.907, 4.78, 18.007], [5.39, 2.075, 21.836], [2.2, 0.172, 25.095], [1.828, 2.012, 18.333], [6.516, 7.23, 21.476], [1.055, 7.926, 14.632], [7.459, 0.846, 20.13], [5.724, 4.882, 19.515], [0.898, 5.427, 25.462], [5.576, 7.612, 19.613], [8.588, 5.426, 25.513], [4.779, 5.422, 23.986], [9.067, 5.342, 20.238], [6.149, 1.926, 25.457], [7.582, 5.524, 21.644], [10.254, 5.415, 21.88], [0.373, 3.232, 17.482], [0.083, 3.71, 19.762], [8.918, 0.173, 23.704], [0.944, 0.172, 23.514], [6.193, 0.172, 23.504], [1.335, 6.902, 21.392], [10.029, 5.426, 23.989], [9.044, 5.823, 13.505], [5.437, 6.235, 17.191], [0.746, 1.175, 14.583], [3.298, 1.215, 18.889], [2.168, 7.998, 17.114], [9.934, 10.28, 14.81], [5.532, 3.302, 17.009], [0.862, 1.4, 12.825], [9.25, 8.782, 14.208], [7.918, 5.632, 18.244], [5.077, 3.51, 14.026], [7.784, 3.919, 14.626], [0.254, 6.578, 19.663], [4.685, 0.072, 19.875], [3.777, 8.219, 14.833], [4.192, 2.616, 19.382], [2.713, 7.162, 19.724], [2.075, 10.403, 15.311], [4.63, 4.258, 18.22], [9.03, 7.719, 15.459], [0.677, 2.492, 15.717], [7.594, 9.302, 13.72], [8.956, 8.984, 20.624], [4.969, 8.842, 21.848], [9.963, 6.401, 12.094], [6.631, 6.798, 18.266], [0.276, 5.181, 17.264], [2.309, 8.671, 15.478]]}, "structure_after_r2SCAN": {"cell_angstrom": [10.5, 10.5, 31.0], "elements": "O O O O Si O Si O O O O O Si O O Si Si Si O Si Si O O O Si O Si O O Si O O O Si O O O O O Si Si O O Si O O O O O Si Si O O O O O O Si Si O Si O O O Si Si O O Si O O Si O O Hf Hf O O O O O O O O O Hf Hf O Hf O Hf Hf Hf Hf O O Hf O Hf O O O O O O O O Hf Hf O Hf Hf Hf O O O Hf O O O O O O Hf O Hf O O O O O O Hf Hf O O O Hf O O O O Hf Hf O O Ga Tc O O O O Tc O O O O O O O O O Ga O O O Ga O Ga Tc O Tc", "tags": "1011000011011110101110010000111011011111000100010111010000001110010100101121121211222112121112222122121112122222112222212112111112122121111222121111111111111111111111111111", "positions_angstrom": [[6.921, 1.13, 14.639], [8.443, 6.073, 8.024], [2.895, 5.854, 10.602], [5.969, 0.208, 12.313], [9.724, 2.888, 8.506], [2.887, 0.908, 8.21], [4.263, 3.494, 7.178], [10.034, 6.24, 6.014], [0.969, 9.023, 10.282], [3.607, 8.4, 10.234], [4.219, 4.968, 6.511], [9.251, 6.525, 10.495], [3.404, 1.836, 9.439], [5.441, 6.421, 10.387], [6.819, 5.361, 12.453], [7.697, 0.242, 6.035], [2.3, 1.39, 12.015], [8.454, 5.959, 6.391], [8.508, 0.974, 12.378], [2.371, 6.016, 12.111], [4.217, 3.769, 12.765], [3.634, 6.554, 8.373], [2.22, 6.694, 6.208], [0.931, 5.402, 12.286], [1.938, 1.7, 7.124], [7.77, 4.581, 5.801], [6.352, 8.117, 6.295], [4.83, 7.526, 6.15], [7.368, 4.706, 9.946], [6.014, 0.657, 10.736], [8.671, 3.551, 12.099], [3.028, 2.708, 6.422], [8.924, 8.901, 9.255], [8.786, 5.416, 9.446], [8.655, 2.882, 7.318], [9.344, 2.031, 9.888], [6.638, 9.908, 9.946], [5.043, 3.957, 11.359], [2.183, 1.985, 10.506], [8.44, 2.192, 11.235], [7.491, 9.409, 8.678], [9.236, 10.458, 5.592], [0.541, 7.594, 8.109], [2.357, 8.872, 11.168], [6.641, 9.567, 5.563], [3.904, 3.24, 8.77], [10.012, 4.357, 9.14], [4.574, 1.029, 10.176], [6.643, 8.289, 7.878], [3.953, 6.837, 9.893], [6.169, 5.096, 10.995], [2.655, 10.283, 11.909], [7.672, 0.173, 7.669], [3.376, 5.143, 13.045], [0.144, 10.117, 7.876], [0.609, 8.67, 5.708], [5.844, 3.1, 7.007], [0.024, 8.908, 8.957], [0.727, 7.261, 6.509], [7.322, 1.73, 5.483], [8.097, 4.666, 13.199], [3.416, 2.349, 12.701], [2.268, 7.67, 12.292], [1.306, 0.767, 5.951], [0.179, 10.134, 6.246], [7.252, 0.407, 13.268], [0.671, 2.4, 7.924], [10.104, 8.321, 12.772], [3.73, 6.478, 6.775], [7.495, 7.1, 5.749], [6.923, 1.995, 10.673], [7.357, 3.101, 6.389], [5.719, 5.694, 22.167], [2.9, 8.925, 21.916], [8.07, 7.268, 25.339], [1.848, 3.589, 21.665], [8.815, 7.439, 20.283], [9.218, 2.019, 25.767], [2.783, 1.838, 21.251], [9.544, 3.77, 23.954], [9.936, 2.332, 18.227], [8.035, 9.243, 21.85], [3.968, 5.515, 25.765], [1.571, 3.766, 23.761], [1.532, 9.018, 25.72], [1.666, 0.146, 21.586], [9.694, 1.992, 20.158], [9.22, 9.017, 25.767], [6.753, 4.076, 21.524], [6.819, 3.771, 23.754], [4.308, 8.823, 20.529], [6.674, 0.34, 21.574], [2.157, 6.361, 18.41], [8.071, 3.769, 25.341], [3.974, 9.022, 25.764], [6.778, 9.02, 25.708], [5.41, 9.021, 24.234], [10.83, 1.969, 22.044], [10.662, 9.019, 24.245], [3.973, 2.019, 25.763], [10.6, 10.52, 20.228], [4.29, 3.769, 23.946], [2.857, 10.188, 19.731], [2.883, 5.253, 21.672], [10.91, 8.822, 22.1], [4.294, 7.269, 23.954], [8.612, 3.624, 20.637], [5.41, 2.021, 24.234], [8.073, 0.267, 25.34], [1.529, 2.02, 25.722], [10.661, 2.02, 24.246], [2.823, 3.767, 25.344], [6.38, 2.927, 15.338], [4.482, 0.583, 17.601], [9.543, 7.272, 23.949], [6.773, 5.52, 25.711], [2.823, 7.269, 25.345], [6.82, 7.267, 23.752], [1.572, 7.272, 23.76], [7.711, 8.12, 17.697], [4.293, 0.272, 23.947], [3.245, 4.718, 18.284], [5.967, 2.17, 22.07], [2.828, 0.268, 25.346], [2.387, 1.962, 18.45], [7.149, 7.334, 21.743], [1.305, 8.105, 14.75], [8.036, 0.987, 20.383], [6.174, 4.798, 19.725], [1.526, 5.523, 25.712], [6.139, 7.595, 19.88], [9.216, 5.522, 25.764], [5.407, 5.518, 24.236], [9.659, 5.448, 20.471], [6.777, 2.022, 25.708], [8.181, 5.62, 21.863], [10.861, 5.509, 22.117], [0.989, 3.376, 17.738], [0.706, 3.807, 19.987], [9.546, 0.269, 23.954], [1.572, 0.268, 23.765], [6.821, 0.268, 23.754], [1.932, 6.985, 21.647], [10.657, 5.522, 24.24], [9.058, 5.898, 13.507], [5.859, 6.225, 17.476], [1.047, 1.37, 14.745], [3.825, 1.152, 19.035], [2.594, 8.066, 17.181], [10.167, 10.396, 14.845], [5.738, 3.381, 17.063], [1.001, 1.467, 12.969], [9.445, 8.933, 14.248], [8.392, 5.626, 18.541], [5.111, 3.555, 14.071], [7.834, 3.963, 14.617], [0.837, 6.684, 19.91], [5.257, 0.094, 20.107], [4.019, 8.452, 14.798], [4.736, 2.544, 19.507], [3.287, 7.251, 19.9], [2.299, 10.539, 15.537], [5.015, 4.241, 18.465], [9.292, 7.823, 15.459], [1.11, 2.665, 15.893], [7.776, 9.382, 13.791], [9.563, 9.078, 20.857], [5.586, 8.916, 22.096], [10.002, 6.423, 12.098], [7.101, 6.784, 18.502], [0.728, 5.326, 17.534], [2.589, 8.811, 15.58]]}, "run_times": ["melt and quench of 2 cells with the learned potential PET-MAD, 64 runs (172 atoms): 3,094 to 6,171 s each on 4 vCPUs (AMD EPYC, Intel Xeon).", "r²SCAN relaxation, 128 runs (172 atoms): 133 to 1,219 s each on 16 vCPUs (AMD EPYC, Intel Xeon).", "HSE06 single point, 4 runs (172 atoms): 680 to 1,584 s each on 16 vCPUs (AMD EPYC, Intel Xeon)."]}